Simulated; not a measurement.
{"step": "cyclo[CH(Si)CHCHCHCH]* → (Cp)* + Si*", "abbreviations": {"Cp": "cyclopentadienyl, C5H5"}, "face": "PtSi(011)", "about": "Part of a network of reactions for the thermal atomic layer deposition of PtSi on itself. The slab was cut from the crystal at rev-vdW-DF2's lattice (a = 5.657, b = 3.626, c = 5.967 Å), and is 8.2 Å thick, with its lowest 50% of atoms held and Si outermost. In rev-vdW-DF2 it had the lowest surface energy of 37 endings of 9 low-index faces that aren't polar, each in its smallest cell, at chemical potentials midway between those of the film's equilibria with its two neighbouring solids. In rev-vdW-DF2's tests of this slab with Cl, CO and an adatom, a finer k-mesh than the energies' moved an energy of adsorption by up to 0.02 eV (1.4%), and more held layers by 0.11 eV (9.7%), where the percentages are of those energies' mean size.", "method": "Plane-wave PAW DFT in our DFT code. rev-vdW-DF2 made the structures and vibrations, from starts that learned potentials proposed, and r²SCAN+rVV10, optB88-vdW and RPBE are single points on those structures. optB88-vdW is close kin to rev-vdW-DF2, so their agreement shows little, and RPBE has no dispersion, so it binds large fragments too weakly. A star marks what is adsorbed. Each fragment is alone in its cell on a clean face, where a film that grows is crowded and rough. Energies are electronic, with no zero-point energy unless they say so. The slab is Pt48Si48, with its lowest 48 atoms held, in a cell of 1.58 nm² by 25 Å, with a dipole correction. Its k-mesh is 2×2 shifted for structures and 2×2 shifted for energies, which are extrapolated from a Gaussian smearing of 0.2 eV. Each energy had a search for lower electronic states. rev-vdW-DF2's also tested for a magnet, and the other methods have spin only where it found one. Wavenumbers are with the slab held still, so by the reduced mass the stretch of a bond to one of its atoms is too low, by up to about half where that atom is much the lighter. Reactants and products are each at their lowest found, and apart, from runs that aren't among those timed here. Atoms count as bonded within 1.22 times the sum of their covalent radii plus 0.1 Å, and hollows of different stacking aren't told apart.", "search": "The learned potential PET-MAD began 18 scans and 40 guesses with the bonds half made, and refined the lowest, which it also tried at 24 other places. Another learned potential climbed from 32 copies of the lowest tops. DFT tried 5 of the lowest paths, and a lower one may exist. Moves between sites and conformers are taken to be faster than the step. One calculator jumped between all these structures, which is the likely cause of any warning on its trajectory's energy.", "known_errors": ["Against 15 barriers of small molecules on Ru, Rh, Ir and NiAl, derived from measurements (three are those of functionals that match molecular beams, one of them RPBE), the mean absolute error was 0.41 eV (46% of the mean size) in rev-vdW-DF2, 0.50 (55%) in r²SCAN+rVV10, 0.35 (39%) in optB88-vdW and 0.16 (18%) in RPBE. On average rev-vdW-DF2 put the 7 from the gas 0.56 eV (77%) too low, the 5 splittings on the surface 0.29 eV (31%) too low and the 3 recombinations 0.28 eV (22%) too high. In rev-vdW-DF2, 29 differences between them of over 0.2 eV (0.87 on average) were 58% off, and 86% had the right sign. So rev-vdW-DF2 missed our pass mark (0.2 eV and 25%, with differences under 50% off and 85% right in sign). RPBE met it. Trends between faces are barely tested. No measured case had a halogen, a precursor or a large ligand, or was on Mo or a silicide.", "A random 162 steps were searched again on PET-MAD alone, about three times as hard and from another seed. In rev-vdW-DF2 its top was over 0.1 eV lower (about 14% of a typical barrier) in 24, and that much higher in 11. Only 10 of the lower ones were converged saddles that lead to the products, and those were at most 0.5 eV lower.", "As a test of the program alone, VASP made r²SCAN+rVV10 single points on the same structures for 1099 steps of smaller fragments without spin. Its barriers differed from our DFT code's by a mean 0.004 eV (0.6% of their mean size), and by at most 0.03."], "outcome": "The top is a saddle that was converged on DFT's forces, with a negative curvature along its mode. DFT relaxations from its two sides gave the structures before and after it. Those could stop at 0.05 eV/Å, so either may be a shelf and no true minimum.", "top_above_the_reactants_eV": {"rev-vdW-DF2": 0.72, "r²SCAN+rVV10": 0.81, "optB88-vdW": 0.65, "RPBE": 0.67, "range": "0.16 eV, 22% of their mean size (0.16 eV without RPBE)"}, "reaction_energy_eV": {"rev-vdW-DF2": 0.3, "r²SCAN+rVV10": 0.17, "optB88-vdW": 0.31, "RPBE": 0.25, "range": "0.14 eV, 54% of their mean size (0.14 eV without RPBE)", "signs": "agree"}, "rates": {"about": "By transition-state theory, at kT/h over the highest in free energy of the top and the two sides, with no tunnelling, diffusion or count of equivalent paths. Where two fragments meet, a constant is per site, and is to be multiplied by both coverages. The adsorbate's atoms vibrate harmonically on a rigid slab, with imaginary modes and those under 50 cm⁻¹ raised to that, which understates the entropy of what is loosely bound.", "°C": [200, 300, 400], "forward": {"rev-vdW-DF2_zero_point_change_to_the_top_eV": -0.03, "rev-vdW-DF2_prefactor_over_the_top_at_300_°C_per_s": "5.6e+13", "log10_rate_constant_per_s": {"rev-vdW-DF2": [6.3, 7.7, 8.6], "r²SCAN+rVV10": [5.3, 6.9, 8.0], "optB88-vdW": [7.1, 8.3, 9.2], "RPBE": [6.9, 8.1, 9.0], "range": [1.8, 1.4, 1.2], "range_without_RPBE": [1.8, 1.4, 1.2]}}, "backward": {"rev-vdW-DF2_zero_point_change_to_the_top_eV": -0.01, "rev-vdW-DF2_prefactor_over_the_top_at_300_°C_per_s": "1.9e+13", "log10_rate_constant_per_s": {"rev-vdW-DF2": [8.8, 9.6, 10.2], "r²SCAN+rVV10": [6.4, 7.7, 8.5], "optB88-vdW": [9.7, 10.4, 10.8], "RPBE": [8.8, 9.6, 10.2], "range": [3.3, 2.7, 2.3], "range_without_RPBE": [3.3, 2.7, 2.3]}}}, "in_rev-vdW-DF2": {"apart": {"cyclo[CH(Si)CHCHCHCH]*": "Si to 3 Pt and 2 Si; C to 1 Si (×2)", "(Cp)*": "C to 1 Si (×2); C to 1 Pt", "Si*": "Si to 1 Pt and 2 Si"}, "along_the_path": {"before": {"eV_against_the_top_on_the_structures_mesh": -0.11, "parting_Si1–C2_Å": 2.0, "bonded": "Si to 2 Pt and 1 Si; C to 1 Si"}, "top": {"eV_against_the_top_on_the_structures_mesh": 0.0, "parting_Si1–C2_Å": 2.34, "bonded": "Si to 2 Pt and 1 Si; C to 1 Si"}, "after": {"eV_against_the_top_on_the_structures_mesh": -0.13, "parting_Si1–C2_Å": 3.12, "bonded": "Si to 2 Pt and 1 Si; C to 1 Si"}}, "at_the_top": {"bonds_to_the_slab_Å": {"Si1–Si(s)": [2.42], "Si1–Pt(s)": [2.44, 2.54], "C10–Si(s)": [2.0]}, "own_bonds_Å": {"Si1–C2": 2.34, "C2–C4": 1.41, "C4–C6": 1.42, "C6–C8": 1.38, "C2–C10": 1.51, "C8–C10": 1.47}, "bader_charge_e": 0.14, "bader_charges_e": {"Si1": 0.65, "C2": -0.21, "C4": -0.03, "C6": -0.01, "C8": -0.04, "C10": -0.52}, "work_function_eV": {"clean": 5.07, "with_it": 4.39}, "d_band_centre_of_the_bonded_atoms_when_clean_eV": -3.4, "largest_move_of_a_slab_atom_Å": 0.27, "wavenumbers_cm-1": "100i 60 80 120 164 228 236 269 299 541 638 737 753 788 811 837 888 911 952 985 1052 1062 1086 1205 1246 1350 1383 1470 2987 3066 3106 3111 3135", "structure_Å": "Si1 0.00 0.00 0.88; C2 1.74 0.36 2.40; H3 1.44 -0.61 2.78; C4 1.32 1.58 2.96; H5 0.33 1.76 3.40; C6 2.35 2.55 2.88; H7 2.27 3.59 3.18; C8 3.47 1.95 2.36; H9 4.44 2.42 2.21; C10 3.17 0.57 1.95; H11 3.87 -0.21 2.28; Pt(s) 1.17 0.32 -1.24; Pt(s) -1.59 1.19 -0.70; Si(s) 0.91 -2.06 -0.02; Si(s) 3.35 0.54 -0.05"}}, "run_times": ["a search for a fragment's poses with the learned potential PET-MAD (107 atoms): 366 s on 16 vCPUs (AMD EPYC).", "a search for a step's saddles with the learned potential PET-MAD (107 atoms): 984 s on 16 vCPUs (AMD EPYC).", "rev-vdW-DF2 search for a saddle and its ends in our DFT code, with the learned potential PET-MAD choosing the steps, 2 runs (107 atoms): 394 to 1,994 s each on 16 vCPUs (AMD EPYC, Intel Xeon).", "rev-vdW-DF2 relaxation of a slab in our DFT code (96 atoms): 43 s on 16 vCPUs (AMD EPYC).", "rev-vdW-DF2 single point on a slab in our DFT code, with a search for lower electronic states, 3 runs (96 to 107 atoms): 25 to 301 s each on 16 vCPUs (AMD EPYC).", "r²SCAN+rVV10 single point on a slab in our DFT code, with a search for lower electronic states, 2 runs (96 to 107 atoms): 137 to 258 s each on 16 vCPUs (AMD EPYC, Intel Xeon).", "optB88-vdW single point on a slab in our DFT code, with a search for lower electronic states, 2 runs (96 to 107 atoms): 42 to 60 s each on 16 vCPUs (AMD EPYC, Intel Xeon).", "RPBE single point on a slab in our DFT code, with a search for lower electronic states, 2 runs (96 to 107 atoms): 25 to 84 s each on 16 vCPUs (AMD EPYC, Intel Xeon).", "searches for saddles and their ends with a learned potential, and not DFT (107 atoms): 39 s on one shared H100.", "rev-vdW-DF2 force constants of an adsorbate by finite differences in our DFT code, 2 runs (107 atoms): 1,045 to 1,301 s each on 16 vCPUs (Intel Xeon)."]}